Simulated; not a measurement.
{"series": "the passivants of one N vacancy (at N34, a vacancy of N) in a stack of SiO₂ on Si₃N₄, by the passivant", "what_changes": "the passivant", "about": "These values are gathered from the members' own records, and the series may have further members that aren't given here. A pair of members is compared in the methods that have both. The methods disagree on it if two put it in opposite orders, each by more than any stated margin, and it's otherwise too close to tell if one is within that margin. Signs are counted likewise. A percentage is null where the mean size is within the margin. Agreement between methods doesn't show that they're right.", "quantities": [{"quantity": "the binding energy against the free atoms or radicals, in eV, with the Fermi level at mid-gap in amorphous Si₃N₄", "methods_and_checks": ["Plane-wave PAW DFT, with waves that fade out about a cutoff of 510 eV and end at 561, the one k-point (¼, ¼, ¼) and 0.01 eV of Gaussian smearing. The meta-GGA r²SCAN and the screened hybrid HSE06 each relaxed all the atoms, at a fixed lattice. The learned potential PET-MAD proposed the forms. Each defect is in its lowest held charge, and a group such as OH is whole unless a note says otherwise. A layer's band edges are calculated apart, in the same functional on a k-mesh, and lined up by the potential at its inner atoms. They are the bulk material's, and lack a thin layer's confinement, though a monolayer's are those of the lone sheet. A crystal's have r²SCAN's shift from spin–orbit coupling, which nothing else has, and a glass's lie in the tails of its bands. Against 10 measured activation energies of H₂'s reaction with dangling bonds and of the H's loss, with zero-point terms, HSE06 was 0.35 eV off on average (16% of their size). That missed our marks, but beat predicting no change between like cases. The others' mean misses were: HISS 0.36 eV (17%), r²SCAN 0.39 eV (18%). At the Si and Ge of a channel, its barriers counted from H₂ in the gas were on average 0.33 eV too low (21%), and its energies to free an H atom 0.48 eV too high (18%). Some of the measured barriers count from H₂ dissolved in the oxide, which could move that first error by 0.1 eV (6%) either way. Those are all in Si, SiGe, SiC or SiO₂, and no other material's, passivant's or step's energy was checked. r²SCAN's anharmonic X–H stretches were on average 2.6% from 12 measured ones, some of them on free surfaces. That failed our check, as it did no better between like cases than predicting no change. Against 10 measured levels of dangling bonds at Si and SiC under SiO₂, HSE06 was 0.58 eV off on average (28% of the gap). That failed our check, as it did no better between like cases than predicting no change. On Si its +1/0 levels were on average 0.31 eV too low (28%), and its 0/−1 levels 0.13 eV too high (12%). On SiC those of a C adatom over a second-layer C, which may not be the measured centre, were 2.01 eV too high (62%). Against 46 measured levels of main-group defects in bulk crystals, placed in the middle of such stacks' channels, HSE06 gave a value for 43, and was 0.13 eV off on average (7% of the gap). That missed our marks, but beat predicting no change between like cases. Against 24 measured levels of transition metals placed likewise, HSE06 was 0.18 eV off on average (13% of the gap). That passed our check. Against 9 measured levels in insulators, which are less surely assigned, HSE06 gave a value for 7, and was 0.54 eV off on average (8% of the insulator's calculated gap), mostly too low. That missed our marks, but beat predicting no change between like cases. Against 36 measured valence offsets at insulators, HSE06 was 0.73 eV off on average (36% of their size), mostly too low. That missed our marks, but beat predicting no change between like cases. HSE06's isotropic hyperfine couplings were a median of 22% from 9 measured ones. That missed our marks, but beat predicting no change between like cases. For SiO₂ on Si₃N₄, the HSE06 barrier for holes from amorphous Si₃N₄ into amorphous SiO₂, as a mean over its interfaces, is 0.28 eV (11%) under one laboratory's measurement. At the nitride's K centre (a dangling bond on Si with three N behind it), HSE06 had the neutral's spin on that Si, as measured, at 6 of 6 sites, and the measured negative U at 2 of 6 sites (with no value at 1). The mean of its two levels was 1.22 eV too low (27% of the gap). This is no independent check. "], "members": [{"member": "Cl", "note": "At mid-gap HSE06 has the charge 0 when bare, and +1 with the passivant. Bare: In HSE06's charge +1, 0 and −1 a neighbouring O has moved into the vacant site and left its own, which makes another defect. Bare: In HSE06's charge +1, 0 and −1 the defect's rebonding has left Si188 short of a bond, about 6 Å away and 2.1 Å into the amorphous Si₃N₄ from interface 1, Si₃N₄ under SiO₂. In charge 0 an unpaired electron is centred there. A carrier on such an atom counts as staying at the defect, but the place given and the model of the images don't follow it there. With the passivant: In HSE06's charge +2, +1 and 0 the vacancy's rebonding has left Si188 short of a bond, about 6 Å away, as in the bare defect. In charge +1 the unpaired electron is centred there, so both levels are that dangling bond's.", "HSE06": 1.14, "HISS": 1.29, "r²SCAN": 1.21}, {"member": "O", "note": "At mid-gap HSE06 has the charge 0 when bare, and +1 with the passivant. Bare: In HSE06's charge +1, 0 and −1 a neighbouring O has moved into the vacant site and left its own, which makes another defect. Bare: In HSE06's charge +1, 0 and −1 the defect's rebonding has left Si188 short of a bond, about 6 Å away and 2.1 Å into the amorphous Si₃N₄ from interface 1, Si₃N₄ under SiO₂. In charge 0 an unpaired electron is centred there. A carrier on such an atom counts as staying at the defect, but the place given and the model of the images don't follow it there. ", "HSE06": 6.54, "HISS": 6.77, "r²SCAN": 6.63}, {"member": "S", "note": "At mid-gap HSE06 has the charge 0 when bare, and +1 with the passivant. Bare: In HSE06's charge +1, 0 and −1 a neighbouring O has moved into the vacant site and left its own, which makes another defect. Bare: In HSE06's charge +1, 0 and −1 the defect's rebonding has left Si188 short of a bond, about 6 Å away and 2.1 Å into the amorphous Si₃N₄ from interface 1, Si₃N₄ under SiO₂. In charge 0 an unpaired electron is centred there. A carrier on such an atom counts as staying at the defect, but the place given and the model of the images don't follow it there. ", "HSE06": 2.82, "HISS": 2.86, "r²SCAN": 2.75}], "agreement": {"margin": 0.05, "all methods": {"on_each_member's_sign": {"agree": 3, "disagree": 0}, "on_each_pair's_order": {"agree": 3, "disagree": 0}}, "HISS against HSE06": {"on_each_member's_sign": {"agree": 3, "disagree": 0}, "on_each_pair's_order": {"agree": 3, "disagree": 0}, "mean_difference": 0.14, "mean_absolute_difference_as_percent_of_the_mean_size": 4.0, "mean_absolute_difference_in_changes_between_members_as_percent_of_their_mean_size": 3.5}, "r²SCAN against HSE06": {"on_each_member's_sign": {"agree": 3, "disagree": 0}, "on_each_pair's_order": {"agree": 3, "disagree": 0}, "mean_difference": 0.03, "mean_absolute_difference_as_percent_of_the_mean_size": 2.2, "mean_absolute_difference_in_changes_between_members_as_percent_of_their_mean_size": 3.0}}}, {"quantity": "the energy that passivation takes up, in eV, with atoms exchanged with their elements and the Fermi level at mid-gap in amorphous Si₃N₄", "methods_and_checks": ["Plane-wave PAW DFT, with waves that fade out about a cutoff of 510 eV and end at 561, the one k-point (¼, ¼, ¼) and 0.01 eV of Gaussian smearing. The meta-GGA r²SCAN and the screened hybrid HSE06 each relaxed all the atoms, at a fixed lattice. The learned potential PET-MAD proposed the forms. Each defect is in its lowest held charge, and a group such as OH is whole unless a note says otherwise. A layer's band edges are calculated apart, in the same functional on a k-mesh, and lined up by the potential at its inner atoms. They are the bulk material's, and lack a thin layer's confinement, though a monolayer's are those of the lone sheet. A crystal's have r²SCAN's shift from spin–orbit coupling, which nothing else has, and a glass's lie in the tails of its bands. Against 10 measured activation energies of H₂'s reaction with dangling bonds and of the H's loss, with zero-point terms, HSE06 was 0.35 eV off on average (16% of their size). That missed our marks, but beat predicting no change between like cases. The others' mean misses were: HISS 0.36 eV (17%), r²SCAN 0.39 eV (18%). At the Si and Ge of a channel, its barriers counted from H₂ in the gas were on average 0.33 eV too low (21%), and its energies to free an H atom 0.48 eV too high (18%). Some of the measured barriers count from H₂ dissolved in the oxide, which could move that first error by 0.1 eV (6%) either way. Those are all in Si, SiGe, SiC or SiO₂, and no other material's, passivant's or step's energy was checked. r²SCAN's anharmonic X–H stretches were on average 2.6% from 12 measured ones, some of them on free surfaces. That failed our check, as it did no better between like cases than predicting no change. Against 10 measured levels of dangling bonds at Si and SiC under SiO₂, HSE06 was 0.58 eV off on average (28% of the gap). That failed our check, as it did no better between like cases than predicting no change. On Si its +1/0 levels were on average 0.31 eV too low (28%), and its 0/−1 levels 0.13 eV too high (12%). On SiC those of a C adatom over a second-layer C, which may not be the measured centre, were 2.01 eV too high (62%). Against 46 measured levels of main-group defects in bulk crystals, placed in the middle of such stacks' channels, HSE06 gave a value for 43, and was 0.13 eV off on average (7% of the gap). That missed our marks, but beat predicting no change between like cases. Against 24 measured levels of transition metals placed likewise, HSE06 was 0.18 eV off on average (13% of the gap). That passed our check. Against 9 measured levels in insulators, which are less surely assigned, HSE06 gave a value for 7, and was 0.54 eV off on average (8% of the insulator's calculated gap), mostly too low. That missed our marks, but beat predicting no change between like cases. Against 36 measured valence offsets at insulators, HSE06 was 0.73 eV off on average (36% of their size), mostly too low. That missed our marks, but beat predicting no change between like cases. HSE06's isotropic hyperfine couplings were a median of 22% from 9 measured ones. That missed our marks, but beat predicting no change between like cases. For SiO₂ on Si₃N₄, the HSE06 barrier for holes from amorphous Si₃N₄ into amorphous SiO₂, as a mean over its interfaces, is 0.28 eV (11%) under one laboratory's measurement. At the nitride's K centre (a dangling bond on Si with three N behind it), HSE06 had the neutral's spin on that Si, as measured, at 6 of 6 sites, and the measured negative U at 2 of 6 sites (with no value at 1). The mean of its two levels was 1.22 eV too low (27% of the gap). This is no independent check. "], "members": [{"member": "Cl", "note": "At mid-gap HSE06 has the charge 0 when bare, and +1 with the passivant. Bare: In HSE06's charge +1, 0 and −1 a neighbouring O has moved into the vacant site and left its own, which makes another defect. Bare: In HSE06's charge +1, 0 and −1 the defect's rebonding has left Si188 short of a bond, about 6 Å away and 2.1 Å into the amorphous Si₃N₄ from interface 1, Si₃N₄ under SiO₂. In charge 0 an unpaired electron is centred there. A carrier on such an atom counts as staying at the defect, but the place given and the model of the images don't follow it there. With the passivant: In HSE06's charge +2, +1 and 0 the vacancy's rebonding has left Si188 short of a bond, about 6 Å away, as in the bare defect. In charge +1 the unpaired electron is centred there, so both levels are that dangling bond's.", "HSE06": 0.16, "HISS": -0.08, "r²SCAN": 0.08}, {"member": "O", "note": "At mid-gap HSE06 has the charge 0 when bare, and +1 with the passivant. Bare: In HSE06's charge +1, 0 and −1 a neighbouring O has moved into the vacant site and left its own, which makes another defect. Bare: In HSE06's charge +1, 0 and −1 the defect's rebonding has left Si188 short of a bond, about 6 Å away and 2.1 Å into the amorphous Si₃N₄ from interface 1, Si₃N₄ under SiO₂. In charge 0 an unpaired electron is centred there. A carrier on such an atom counts as staying at the defect, but the place given and the model of the images don't follow it there. ", "HSE06": -3.83, "HISS": -4.23, "r²SCAN": -3.8}, {"member": "S", "note": "At mid-gap HSE06 has the charge 0 when bare, and +1 with the passivant. Bare: In HSE06's charge +1, 0 and −1 a neighbouring O has moved into the vacant site and left its own, which makes another defect. Bare: In HSE06's charge +1, 0 and −1 the defect's rebonding has left Si188 short of a bond, about 6 Å away and 2.1 Å into the amorphous Si₃N₄ from interface 1, Si₃N₄ under SiO₂. In charge 0 an unpaired electron is centred there. A carrier on such an atom counts as staying at the defect, but the place given and the model of the images don't follow it there. ", "HSE06": 0.02, "HISS": -0.17, "r²SCAN": 0.2}], "agreement": {"margin": 0.05, "all methods": {"on_each_member's_sign": {"agree": 1, "disagree": 2}, "on_each_pair's_order": {"agree": 2, "disagree": 1}}, "HISS against HSE06": {"on_each_member's_sign": {"agree": 1, "disagree": 1, "too_close_to_tell": 1}, "on_each_pair's_order": {"agree": 3, "disagree": 0}, "mean_difference": -0.277, "mean_absolute_difference_as_percent_of_the_mean_size": 20.7, "mean_absolute_difference_in_changes_between_members_as_percent_of_their_mean_size": 5.3}, "r²SCAN against HSE06": {"on_each_member's_sign": {"agree": 2, "disagree": 0, "too_close_to_tell": 1}, "on_each_pair's_order": {"agree": 2, "disagree": 1}, "mean_difference": 0.0433, "mean_absolute_difference_as_percent_of_the_mean_size": 7.2, "mean_absolute_difference_in_changes_between_members_as_percent_of_their_mean_size": 6.5}}}, {"quantity": "the level +1/0 with the passivant, in eV over the valence edge of amorphous Si₃N₄", "methods_and_checks": ["Plane-wave PAW DFT, with waves that fade out about a cutoff of 510 eV and end at 561, the one k-point (¼, ¼, ¼) and 0.01 eV of Gaussian smearing. The meta-GGA r²SCAN and the screened hybrid HSE06 each relaxed all the atoms, at a fixed lattice. The learned potential PET-MAD proposed the forms. Each defect is in its lowest held charge, and a group such as OH is whole unless a note says otherwise. A layer's band edges are calculated apart, in the same functional on a k-mesh, and lined up by the potential at its inner atoms. They are the bulk material's, and lack a thin layer's confinement, though a monolayer's are those of the lone sheet. A crystal's have r²SCAN's shift from spin–orbit coupling, which nothing else has, and a glass's lie in the tails of its bands. Against 10 measured activation energies of H₂'s reaction with dangling bonds and of the H's loss, with zero-point terms, HSE06 was 0.35 eV off on average (16% of their size). That missed our marks, but beat predicting no change between like cases. The others' mean misses were: HISS 0.36 eV (17%), r²SCAN 0.39 eV (18%). At the Si and Ge of a channel, its barriers counted from H₂ in the gas were on average 0.33 eV too low (21%), and its energies to free an H atom 0.48 eV too high (18%). Some of the measured barriers count from H₂ dissolved in the oxide, which could move that first error by 0.1 eV (6%) either way. Those are all in Si, SiGe, SiC or SiO₂, and no other material's, passivant's or step's energy was checked. r²SCAN's anharmonic X–H stretches were on average 2.6% from 12 measured ones, some of them on free surfaces. That failed our check, as it did no better between like cases than predicting no change. Against 10 measured levels of dangling bonds at Si and SiC under SiO₂, HSE06 was 0.58 eV off on average (28% of the gap). That failed our check, as it did no better between like cases than predicting no change. On Si its +1/0 levels were on average 0.31 eV too low (28%), and its 0/−1 levels 0.13 eV too high (12%). On SiC those of a C adatom over a second-layer C, which may not be the measured centre, were 2.01 eV too high (62%). Against 46 measured levels of main-group defects in bulk crystals, placed in the middle of such stacks' channels, HSE06 gave a value for 43, and was 0.13 eV off on average (7% of the gap). That missed our marks, but beat predicting no change between like cases. Against 24 measured levels of transition metals placed likewise, HSE06 was 0.18 eV off on average (13% of the gap). That passed our check. Against 9 measured levels in insulators, which are less surely assigned, HSE06 gave a value for 7, and was 0.54 eV off on average (8% of the insulator's calculated gap), mostly too low. That missed our marks, but beat predicting no change between like cases. Against 36 measured valence offsets at insulators, HSE06 was 0.73 eV off on average (36% of their size), mostly too low. That missed our marks, but beat predicting no change between like cases. HSE06's isotropic hyperfine couplings were a median of 22% from 9 measured ones. That missed our marks, but beat predicting no change between like cases. For SiO₂ on Si₃N₄, the HSE06 barrier for holes from amorphous Si₃N₄ into amorphous SiO₂, as a mean over its interfaces, is 0.28 eV (11%) under one laboratory's measurement. At the nitride's K centre (a dangling bond on Si with three N behind it), HSE06 had the neutral's spin on that Si, as measured, at 6 of 6 sites, and the measured negative U at 2 of 6 sites (with no value at 1). The mean of its two levels was 1.22 eV too low (27% of the gap). This is no independent check. "], "members": [{"member": "Cl", "note": "Bare: In HSE06's charge +1, 0 and −1 a neighbouring O has moved into the vacant site and left its own, which makes another defect. Bare: In HSE06's charge +1, 0 and −1 the defect's rebonding has left Si188 short of a bond, about 6 Å away and 2.1 Å into the amorphous Si₃N₄ from interface 1, Si₃N₄ under SiO₂. In charge 0 an unpaired electron is centred there. A carrier on such an atom counts as staying at the defect, but the place given and the model of the images don't follow it there. With the passivant: In HSE06's charge +2, +1 and 0 the vacancy's rebonding has left Si188 short of a bond, about 6 Å away, as in the bare defect. In charge +1 the unpaired electron is centred there, so both levels are that dangling bond's.", "HSE06": 2.51, "HISS": 3.15, "TASK": 2.3, "r²SCAN": 1.95}, {"member": "O", "note": "Bare: In HSE06's charge +1, 0 and −1 a neighbouring O has moved into the vacant site and left its own, which makes another defect. Bare: In HSE06's charge +1, 0 and −1 the defect's rebonding has left Si188 short of a bond, about 6 Å away and 2.1 Å into the amorphous Si₃N₄ from interface 1, Si₃N₄ under SiO₂. In charge 0 an unpaired electron is centred there. A carrier on such an atom counts as staying at the defect, but the place given and the model of the images don't follow it there. ", "HSE06": 2.44, "HISS": 2.93, "TASK": 2.06, "r²SCAN": 1.69}, {"member": "S", "note": "In HSE06 these two charges are never the lowest together. Bare: In HSE06's charge +1, 0 and −1 a neighbouring O has moved into the vacant site and left its own, which makes another defect. Bare: In HSE06's charge +1, 0 and −1 the defect's rebonding has left Si188 short of a bond, about 6 Å away and 2.1 Å into the amorphous Si₃N₄ from interface 1, Si₃N₄ under SiO₂. In charge 0 an unpaired electron is centred there. A carrier on such an atom counts as staying at the defect, but the place given and the model of the images don't follow it there. ", "HSE06": 2.75, "HISS": 3.22, "TASK": 2.42, "r²SCAN": 1.99}], "agreement": {"margin": 0.05, "HISS against HSE06": {"on_each_member's_sign": {"agree": 3, "disagree": 0}, "on_each_pair's_order": {"agree": 3, "disagree": 0}, "mean_difference": 0.533, "mean_absolute_difference_as_percent_of_the_mean_size": 20.8, "mean_absolute_difference_in_changes_between_members_as_percent_of_their_mean_size": 54.8}, "TASK against HSE06": {"on_each_member's_sign": {"agree": 3, "disagree": 0}, "on_each_pair's_order": {"agree": 3, "disagree": 0}, "mean_difference": -0.307, "mean_absolute_difference_as_percent_of_the_mean_size": 11.9, "mean_absolute_difference_in_changes_between_members_as_percent_of_their_mean_size": 54.8}, "r²SCAN against HSE06": {"on_each_member's_sign": {"agree": 3, "disagree": 0}, "on_each_pair's_order": {"agree": 2, "disagree": 0, "too_close_to_tell": 1}, "mean_difference": -0.69, "mean_absolute_difference_as_percent_of_the_mean_size": 26.9, "mean_absolute_difference_in_changes_between_members_as_percent_of_their_mean_size": 64.5}}}, {"quantity": "the level 0/−1 with the passivant, in eV over the valence edge of amorphous Si₃N₄", "methods_and_checks": ["Plane-wave PAW DFT, with waves that fade out about a cutoff of 510 eV and end at 561, the one k-point (¼, ¼, ¼) and 0.01 eV of Gaussian smearing. The meta-GGA r²SCAN and the screened hybrid HSE06 each relaxed all the atoms, at a fixed lattice. The learned potential PET-MAD proposed the forms. Each defect is in its lowest held charge, and a group such as OH is whole unless a note says otherwise. A layer's band edges are calculated apart, in the same functional on a k-mesh, and lined up by the potential at its inner atoms. They are the bulk material's, and lack a thin layer's confinement, though a monolayer's are those of the lone sheet. A crystal's have r²SCAN's shift from spin–orbit coupling, which nothing else has, and a glass's lie in the tails of its bands. Against 10 measured activation energies of H₂'s reaction with dangling bonds and of the H's loss, with zero-point terms, HSE06 was 0.35 eV off on average (16% of their size). That missed our marks, but beat predicting no change between like cases. The others' mean misses were: HISS 0.36 eV (17%), r²SCAN 0.39 eV (18%). At the Si and Ge of a channel, its barriers counted from H₂ in the gas were on average 0.33 eV too low (21%), and its energies to free an H atom 0.48 eV too high (18%). Some of the measured barriers count from H₂ dissolved in the oxide, which could move that first error by 0.1 eV (6%) either way. Those are all in Si, SiGe, SiC or SiO₂, and no other material's, passivant's or step's energy was checked. r²SCAN's anharmonic X–H stretches were on average 2.6% from 12 measured ones, some of them on free surfaces. That failed our check, as it did no better between like cases than predicting no change. Against 10 measured levels of dangling bonds at Si and SiC under SiO₂, HSE06 was 0.58 eV off on average (28% of the gap). That failed our check, as it did no better between like cases than predicting no change. On Si its +1/0 levels were on average 0.31 eV too low (28%), and its 0/−1 levels 0.13 eV too high (12%). On SiC those of a C adatom over a second-layer C, which may not be the measured centre, were 2.01 eV too high (62%). Against 46 measured levels of main-group defects in bulk crystals, placed in the middle of such stacks' channels, HSE06 gave a value for 43, and was 0.13 eV off on average (7% of the gap). That missed our marks, but beat predicting no change between like cases. Against 24 measured levels of transition metals placed likewise, HSE06 was 0.18 eV off on average (13% of the gap). That passed our check. Against 9 measured levels in insulators, which are less surely assigned, HSE06 gave a value for 7, and was 0.54 eV off on average (8% of the insulator's calculated gap), mostly too low. That missed our marks, but beat predicting no change between like cases. Against 36 measured valence offsets at insulators, HSE06 was 0.73 eV off on average (36% of their size), mostly too low. That missed our marks, but beat predicting no change between like cases. HSE06's isotropic hyperfine couplings were a median of 22% from 9 measured ones. That missed our marks, but beat predicting no change between like cases. For SiO₂ on Si₃N₄, the HSE06 barrier for holes from amorphous Si₃N₄ into amorphous SiO₂, as a mean over its interfaces, is 0.28 eV (11%) under one laboratory's measurement. At the nitride's K centre (a dangling bond on Si with three N behind it), HSE06 had the neutral's spin on that Si, as measured, at 6 of 6 sites, and the measured negative U at 2 of 6 sites (with no value at 1). The mean of its two levels was 1.22 eV too low (27% of the gap). This is no independent check. "], "members": [{"member": "O", "note": "Bare: In HSE06's charge +1, 0 and −1 a neighbouring O has moved into the vacant site and left its own, which makes another defect. Bare: In HSE06's charge +1, 0 and −1 the defect's rebonding has left Si188 short of a bond, about 6 Å away and 2.1 Å into the amorphous Si₃N₄ from interface 1, Si₃N₄ under SiO₂. In charge 0 an unpaired electron is centred there. A carrier on such an atom counts as staying at the defect, but the place given and the model of the images don't follow it there. ", "HSE06": 2.71, "HISS": 3.42, "TASK": 2.46, "r²SCAN": 2.14}, {"member": "S", "note": "In HSE06 these two charges are never the lowest together. Bare: In HSE06's charge +1, 0 and −1 a neighbouring O has moved into the vacant site and left its own, which makes another defect. Bare: In HSE06's charge +1, 0 and −1 the defect's rebonding has left Si188 short of a bond, about 6 Å away and 2.1 Å into the amorphous Si₃N₄ from interface 1, Si₃N₄ under SiO₂. In charge 0 an unpaired electron is centred there. A carrier on such an atom counts as staying at the defect, but the place given and the model of the images don't follow it there. ", "HSE06": 2.59, "HISS": 3.3, "TASK": 2.31, "r²SCAN": 2.01}], "agreement": {"margin": 0.05, "HISS against HSE06": {"on_each_member's_sign": {"agree": 2, "disagree": 0}, "on_each_pair's_order": {"agree": 1, "disagree": 0}, "mean_difference": 0.71, "mean_absolute_difference_as_percent_of_the_mean_size": 26.8, "mean_absolute_difference_in_changes_between_members_as_percent_of_their_mean_size": 0.0}, "TASK against HSE06": {"on_each_member's_sign": {"agree": 2, "disagree": 0}, "on_each_pair's_order": {"agree": 1, "disagree": 0}, "mean_difference": -0.265, "mean_absolute_difference_as_percent_of_the_mean_size": 10.0, "mean_absolute_difference_in_changes_between_members_as_percent_of_their_mean_size": 25.0}, "r²SCAN against HSE06": {"on_each_member's_sign": {"agree": 2, "disagree": 0}, "on_each_pair's_order": {"agree": 1, "disagree": 0}, "mean_difference": -0.575, "mean_absolute_difference_as_percent_of_the_mean_size": 21.7, "mean_absolute_difference_in_changes_between_members_as_percent_of_their_mean_size": 8.3}}}]}